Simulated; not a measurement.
{"formula": "Hf2Rh2Ag", "space_group": "P4/mbm", "property": "plasma frequency and Fermi velocity", "method": {"name": "r²SCAN", "program": "The DFT code and BoltzTraP2 26.3.1", "known_error": "In our tests on 28 metals, its plasma frequencies missed the measured ones by 13% in the median and were mostly too high, most of all in the magnets Fe and FeSn, at 1.7 and 2.6 times the measured."}, "notes": ["BoltzTraP2 interpolated the bands from 1890 irreducible k-points. The sums over the Fermi surface are at 300 K, without spin–orbit coupling. The plasma frequency is Drude's, unscreened. All electrons are taken to have one mean free path λ, which isn't calculated. Correlations that make electrons heavier are left out."], "structure": {"cell": {"a": 7.536, "c": 3.138}, "sites": [["Hf", "4g", 0.1603, 0.6603, 0], ["Rh", "4h", 0.3628, 0.8628, 0.5], ["Ag", "2b", 0, 0, 0.5]], "relaxed_in": "r²SCAN", "starting_structure": "a calculated one from the Alexandria database"}, "values": {"plasma_frequency_eV": 3.72, "rms_fermi_velocity_1e5_m_per_s": 3.8, "resistivity_times_mean_free_path_1e-16_ohm_m2": 14.9, "lowest_plasma_frequency_eV": 2.95, "highest_plasma_frequency_eV": 4.05, "resistivity_times_mean_free_path_along_best_axis_1e-16_ohm_m2": 13.2, "resistivity_times_mean_free_path_along_worst_axis_1e-16_ohm_m2": 20.2}, "ground_state": {"method": "r²SCAN", "program": "dft", "energy_above_hull_meV_per_atom": 111, "magnetic_order": "none"}, "notes_on_the_results": {"notes": ["The plasma frequency is 4.05 eV in the ab plane and 2.95 along c, with a root mean square of 3.72. On their own k-mesh, these sums have 0.66 states per eV and atom at the Fermi level.", "The resistivity times λ is 13.2 × 10⁻¹⁶ Ω m² in the ab plane and 20.2 along c, with a harmonic mean of 14.9."]}, "run_times": {"this_property": ["r²SCAN single point with band energies (10 atoms, 252 k-points, bands at 54 k-points): 29 s on 4 vCPUs (Intel Xeon).", "r²SCAN single point with band energies, 9 runs (10 atoms, 252 k-points): from 7 s (bands at 130 k-points) to 45 s (bands at 945 k-points) on 16 vCPUs, summing to 3.7 min.", "BoltzTraP2, band interpolation and Boltzmann transport, 5 runs (10 atoms): from 5 s (8 bands, 54 irreducible k-points) to 30 s (9 bands, 1,890 irreducible k-points) on 4 vCPUs (AMD EPYC), summing to 58 s.", "Together these used 65 vCPU-minutes."]}}